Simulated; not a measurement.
{"formula": "Er3CuSiS7", "space_group": "P6_3", "property": "effective masses", "method": {"name": "r²SCAN without spin–orbit coupling or phonons, as the bare bands' conductivity masses, averaged over each edge's carriers at 300 K", "program": "Our DFT code and BoltzTraP2 26.3.1", "known_error": "We have no test with 4f electrons in the core, and in our tests against HSE06 with spin–orbit coupling, r²SCAN's mean masses were 8% off for the electrons of 12 semiconductors and 13% off for the holes of nine, which were mostly too light."}, "notes": ["A carrier's mass is the harmonic mean over directions.", "The distance to the next band is the least at one k-point, among the states within 0.1 eV of the edge.", "Real 4f levels, which are left out, can lie within the gap, and then take the place of a band edge.", "Coordinates of k are in the reciprocal axes of the conventional cell.", "The remaining notes are on the crystal's structure and ground state.", "Er is calculated as trivalent, with its 4f electrons held in the core, so their moment and levels are left out. Its PAW file is pslibrary's, regenerated with an added f projector that was set by agreement with VASP.", "r²SCAN puts Cu's and Ag's filled d levels too high, so such a compound's gap is typically 0.6 to 1.1 eV too narrow, and can close."], "structure": {"cell": {"a": 9.769, "c": 5.693}, "sites": [["Er", "6c", 0.1323, 0.358, 0], ["Cu", "2a", 0, 0, 0.4436], ["Si", "2b", "1/3", "2/3", 0.5891], ["S", "2b", "1/3", "2/3", 0.2196], ["S", "6c", 0.0982, 0.259, 0.4634], ["S", "6c", 0.1048, 0.581, 0.7393]], "relaxed_in": "r²SCAN", "starting_structure": "a calculated one from the Materials Project"}, "values": {"electron_mass_mₑ": 0.82, "electron_masses_by_direction_mₑ": {"in the ab plane": 0.84, "along c": 0.77}, "electron_density_of_states_mass_mₑ": 1.2, "effective_density_of_conduction_states_at_300_K_per_cm3": 3.4e+19, "conduction_bottom_at": "K", "distance_to_the_next_conduction_band_eV": 0.52, "hole_mass_mₑ": 1.3, "hole_masses_by_direction_mₑ": {"in the ab plane": 1.0, "along c": 3.8}, "hole_density_of_states_mass_mₑ": 2.2, "effective_density_of_valence_states_at_300_K_per_cm3": 8.2e+19, "valence_top_at": "near k = (0, 0, 0.29)", "distance_to_the_next_valence_band_eV": 0.0}, "ground_state": {"method": "r²SCAN", "program": "our DFT code", "energy_above_hull_meV_per_atom": 0, "magnetic_order_without_4f_moments": "none"}, "run_times": {"this_property": ["Our DFT code, r²SCAN single point with band energies, 6 runs (24 atoms, 36 k-points): from 13 s (bands at 15 k-points) to 91 s (bands at 320 k-points) on 16 vCPUs (AMD EPYC), summing to 5.0 min.", "Our DFT code, r²SCAN single point with band energies (24 atoms, 36 k-points, bands at 1 k-point): 21 s on 4 vCPUs (AMD EPYC).", "BoltzTraP2, band interpolation and Boltzmann transport (24 atoms, 6 bands, 354 irreducible k-points): 15 s on 4 vCPUs (AMD EPYC).", "Together these used 82 vCPU-minutes."]}}